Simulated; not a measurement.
{"formula": "Ba3SiO5", "space_group": "I4/mcm", "property": "point defect", "of": {"defect": "P on Si's site"}, "method": {"name": "HSE06 supercell at one k-point, with the atoms held where r²SCAN left them after a search in PBEsol, and corrected for its size", "program": "VASP 6.6.1, with our DFT code for the band gap and the permittivities, and pydefect 0.10.1 for the correction", "known_error": "Twenty donors' levels were 0.13 eV from measured ones on average, but the eight deeper than 0.1 eV were 0.3 off and the worst 1.2."}, "notes": ["Charges from +1 to −1 were calculated, in a supercell of 72 atoms whose images lie 10.3 Å apart. There, at one mean-value k-point, away from Γ, VASP relaxed eight defect structures with PBEsol, and then, with r²SCAN, the best at each charge that the defect held. A relaxation stops, often at its first step in the second functional, once it is predicted to gain under 4 meV more in the first or 8 meV in the second, and that gain is counted. One that runs out of steps may have up to 50 meV left. The size correction (after Kumagai and Oba) uses a static permittivity of 20 to 28 by axis.", "Only the nearest neighbours are listed, so longer bonds may be left out.", "The remaining notes are on the crystal's structure and ground state.", "The gap in r²SCAN is typically 20 to 30% too narrow, by our tests."], "caution": "Some of these results are doubtful; see the notes after them.", "values": {"host_band_gap_eV": 5.01, "stable_charges": null, "transition_levels": [{"charges": "+1/-1", "above_valence_band_eV": null, "below_conduction_band_eV": null}]}, "structure": {"cell": {"a": 7.299, "c": 11.273}, "sites": [["Ba", "4a", 0, 0, 0.25], ["Ba", "8h", 0.1824, 0.6824, 0], ["Si", "4b", 0, 0.5, 0.25], ["O", "4c", 0, 0, 0], ["O", "16l", 0.1272, 0.6272, 0.3373]], "relaxed_in": "r²SCAN", "starting_structure": "a measured one from the Crystallography Open Database"}, "ground_state": {"method": "r²SCAN", "program": "our DFT code", "energy_above_hull_meV_per_atom": 0, "magnetic_order": "none"}, "notes_on_the_results": {"notes": ["VASP then ran HSE06 on four of the defect's structures and on the perfect cell, with the atoms held. Those are the states that were stable in r²SCAN or might become so, and the hybrid hasn't tested any other charge. The valence-band top is the perfect cell's highest level, moved by r²SCAN's step from its k-point to the true top, and the gap of 5.0 eV is HSE06's by our DFT code.", "The study in r²SCAN has these doubts. At a charge of −1, but for the move of the conduction-band bottom to HSE06's, electrons are bound hardly more deeply than in the perfect crystal, if at all, and may lie on the host. So that charge isn't counted. Whether a charge more negative than +1 is stable isn't known, since that turns on an energy that this method can't give. The hybrid ran only on its structures, so a level beside a charge of −1 isn't settled here either.", "As the Fermi level rises through the gap, the defect's charge seems to go from +1 to −1. (+1/−1) isn't settled: at a charge of 0, the study in r²SCAN, with self-interaction taken out, traps its electron, and the hybrid binds it less than that study does, and by under 0.6 eV if at all, on a structure from that study. Whatever that state's energy, the charges +1 and −1 cross 4.56 eV above the valence-band top and 0.45 eV below the conduction-band bottom, so the donor level is at least that deep. The charge of −1 may not be stable at all, since the state at a charge of 0 may lie lower.", "Counting from the valence-band top, the study from r²SCAN's energies, in the same gap, has (+1/−1) at 4.51 eV. Not all of that study's levels are settled.", "At a charge of +1, it has 4 O at 1.55 Å, where Si had 4 O at 1.64 Å. At a charge of −1, it has 3 O at 1.63 Å, where Si had 4 O at 1.64 Å, and lies 0.4 Å off the site, and 2 O atoms have moved 0.6 to 0.8 Å off their sites.", "These further numbers aren't settled. A state at a charge of 0 isn't counted, since a carrier is bound less than in r²SCAN with its self-interaction taken out. If it is counted, then by HSE06's own states, at +1, 0 and −1, the metastable (+1/0) lies 0.27 eV below the conduction-band bottom.", "HSE06 often makes so wide a gap too narrow, by a few tenths of an eV or, in the widest, by over 2 eV, so levels may lie further from one edge or both than is given, and one just inside the true gap may be missed."]}, "run_times": {"this_property": ["Our DFT code, r²SCAN single point (18 atoms, 32 k-points): 8 s on 4 vCPUs (AMD EPYC).", "Our DFT code, HSE06 single point with band energies (18 atoms, 16 k-points, bands at 1 k-point): 31 s on 16 vCPUs (AMD EPYC).", "Our DFT code, r²SCAN single point with band energies (18 atoms, 75 k-points, bands at 4 k-points): 6 s on 4 vCPUs (AMD EPYC).", "Our DFT code, r²SCAN DFPT Γ-point phonons, permittivity and Born charges with their ground state (18 atoms, 32 k-points, 32-point k-mesh for the density and further k-points of its own for the field's response): 26 s on 16 vCPUs (AMD EPYC).", "pydefect, finite-size charge corrections, 14 runs: 2 to 4 s each on 4 vCPUs, summing to 34 s.", "Its runs, timed or not, include those on the perfect crystal, and the semilocal search for the defect's structures."]}}